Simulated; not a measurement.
{"formula": "MgHf4InN2", "space_group": "P-6m2", "property": "optical response and colour of a metal", "method": {"name": "r²SCAN", "program": "dft", "known_error": "In our tests on 21 metals, its reflectance near 633 nm missed the measured one by 4 percentage points in the median, but by 19 to 28 in copper, TiN and AuAl₂, and in an earlier test by 38 in VN."}, "notes": ["The spectrum is that of independent particles, without local fields or spin–orbit coupling. The free electrons' damping isn't calculated, but taken as 0.1 eV. The transitions between bands are smeared by 0.1 eV, and their lifetimes, which would smooth peaks and dips, are left out.", "A reflectance is a flat surface's at normal incidence, and the colour is that of its mirror reflection in daylight. They and ε are means over polarisations. The film is free-standing and has that mean ε, and the sunlight is AM1.5G. The sphere is far smaller than the wavelength, and a value for a range is a mean over photon energy. The dip is the lowest clear local minimum from 390 to 750 nm, and its place is only rough.", "The lowest plasmon is taken as the first energy at which ε₁ rises through zero with an ε₂ under 2, or under 5 if that zero is sharp. The strongest peak of energy loss can lie far higher. Over 8 eV ε₁ often grazes zero, so the plasmon can be many eV wide, and another zero could have counted. Its energy hasn't been tested against measurement."], "values": {"unscreened_plasma_energy_of_free_electrons_eV": 3.12, "least_unscreened_plasma_energy_over_polarisations_eV": 2.89, "polarisation_of_plasmon_and_onset": "across c", "lowest_plasmon_eV": 14.46, "interband_onset_eV": null, "reflectance_percent": {"450 nm": 53, "550 nm": 48, "633 nm": 50, "650 nm": 50}, "permittivity_at_633_nm": {"ε1": 1.8, "ε2": 17}, "dip_in_reflectance": {"wavelength_nm": 570, "reflectance_percent": 46}, "interband_ε2": {"0.5 eV": 60, "0.75 eV": 36, "1 eV": 29, "1.25 eV": 30, "1.5 eV": 23, "2 eV": 17, "3 eV": 11, "5 eV": 6.4}, "colour_CIELAB": {"L*": 76, "a*": -1, "b*": -4, "C*": 4}, "sunlight_absorbed_by_an_opaque_piece_percent": 45, "daylight_through_a_10_nm_film_percent": 25, "width_of_hyperbolic_range_eV": 0.0, "absorption_of_a_small_sphere_in_water_um2_per_um3": {"400 to 700 nm": 16, "700 to 1350 nm": 5.8}, "mean_interband_ε2_from_800_to_2500_nm": 34}, "structure": {"cell": {"a": 3.234, "c": 14.999}, "sites": [["Mg", "1a", 0, 0, 0], ["Hf", "2g", 0, 0, 0.3366], ["Hf", "2h", "1/3", "2/3", 0.1713], ["In", "1d", "1/3", "2/3", 0.5], ["N", "2i", "2/3", "1/3", 0.2538]], "relaxed_in": "r²SCAN", "starting_structure": "a calculated one from the Open Quantum Materials Database"}, "ground_state": {"method": "r²SCAN", "program": "dft", "energy_above_hull_meV_per_atom": 53, "magnetic_order": "none"}, "notes_on_the_results": {"notes": ["The free electrons' plasma energy is 3.12 eV (3.2 across c and 2.9 along c). The plasmon is given for light polarised across c, where the crystal conducts best. That polarisation's ε₁ first rises through zero at 0.72 eV, but with an ε₂ of 40 that is too damped to count as a plasmon. The lowest zero that is sharp, or has little loss, is the plasmon at 14.46 eV. By axis, the lowest plasmons are: none under 8 eV (a zero at 0.72 eV is too damped) across c and 7.07 eV (a zero at 0.96 eV is too damped) along c.", "Up to 8 eV, the mean ε₂ of the transitions between bands has local peaks of 7.9 at 5.6 eV and 6.8 at 7.3 eV. For light polarised across c, the ε₂ of the transitions between bands is already over 1 at 0.3 eV, the lowest energy that is looked at, so no onset is given. A clear window, in which it stays under 1 just above the plasmon, is looked for only where the plasmon lies under 5 eV.", "The absorption of a small sphere of it in water has no strong, clear peak between 0.5 and 5 eV, but rises to 58 μm² per μm³ by 5 eV. The sphere's plasmon needs ε₁ near −3.5 and a small ε₂.", "From 1.29 eV to 1.73 eV, ε₁ is negative for one polarisation and positive for another, and that is the widest of several such stretches. But to count as hyperbolic it has to be larger in size than ε₂ in both, and no such range is 0.05 eV wide. Within that stretch it comes nearest at 1.56 eV, where ε is −3.6 + 22i across c and 2.2 + 20i along c."]}, "run_times": {"this_property": ["r²SCAN single point with independent-particle optics (8 atoms, 507 k-points, 131 bands, k·p interpolation between the k-points): 77 s on 4 vCPUs (AMD EPYC)."]}}